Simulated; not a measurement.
{"formula": "RbH", "space_group": "Fm-3m", "property": "large polarons", "method": {"name": "r²SCAN+rVV10, by Fröhlich's model and Feynman's solution of it, from the band masses, the Born charges and the vibrations at Γ, with the response to a field in r²SCAN", "program": "dft", "known_error": "In our tests on six simple semiconductors and halides, the electrons' coupling lay within 20% of the value that follows from measurements in five (listed by Devreese, arXiv:cond-mat/0004497) and was half of it in CuCl (whose measured phonon we took from memory), and holes, edges of d or f bands and compounds of Pb, Bi or Po weren't tested."}, "notes": ["Masses are in electron masses, at the polar phonons' energy from each band edge, and α is the Fröhlich coupling. The model leaves out short-range forces, which can trap a carrier whatever its α.", "The remaining notes are on the crystal's structure and ground state.", "The gap in r²SCAN+rVV10 is typically 20 to 30% too narrow, by our tests."], "caution": "The crystal's structure or ground state is in some doubt; see the notes after the results.", "structure": {"cell": {"a": 5.948}, "sites": [["Rb", "4a", 0, 0, 0], ["H", "4b", 0.5, 0.5, 0.5]], "relaxed_in": "r²SCAN+rVV10", "starting_structure": "a measured one, of the deuterated compound, from the Crystallography Open Database"}, "values": {"electron_frohlich_coupling": 1.98, "electron_polaron_binding_meV": 193, "electron_polaron_mass_m_e": 0.72, "hole_frohlich_coupling": 3.05, "hole_polaron_binding_meV": 302, "hole_polaron_mass_m_e": 2.3, "mean_longitudinal_polar_phonon_meV": 95}, "ground_state": {"method": "r²SCAN+rVV10", "program": "dft", "energy_above_hull_meV_per_atom": 0, "magnetic_order": "none"}, "notes_on_the_results": {"notes": ["ε∞ is 2.66 and ε₀ is 7.10, and 1/ε∞ − 1/ε₀, as a mean over directions, is 0.235. The longitudinal polar modes that screen most lie at about 95 meV.", "Electrons, at L: the conductivity mass is 0.49, and α uses ⟨√m⟩² = 0.50. Summed over the polar modes, α is 1.98, and with a mean phonon of 95 meV the length √(ħ/2mω) is 9.0 Å. The polaron is bound by 193 meV, and its mass is 0.72.", "Holes, at L: the conductivity mass is 1.0, and α uses ⟨√m⟩² = 1.2. Summed over the polar modes, α is 3.05, and with a mean phonon of 95 meV the length √(ħ/2mω) is 5.8 Å. That is only a few atomic spacings, so the model's values are rough, and the carrier may well trap itself and hop. The polaron is bound by 302 meV, and its mass is 2.3. With the band's anisotropy, the coupling is taken to add to the polaron's mass as α = 3.66 would in a round band. By direction and band, the masses run from about 0.49 to 2.1 or more, so one mass stands for them only roughly.", "The remaining notes are on the crystal's structure and ground state.", "Learned potentials relaxed some other structures of this formula and put them higher, and DFT didn't calculate them, so one may still be lower."]}, "run_times": {"this_property": ["r²SCAN+rVV10 finite-difference Γ-point phonons with their ground state (2 atoms, 6×6×6 k-mesh): 9 s on 4 vCPUs (Intel Xeon).", "r²SCAN DFPT permittivity and Born charges with their ground state (2 atoms, 6×6×6 k-mesh, further k-points of its own for the field's response): 5 s on 4 vCPUs (AMD EPYC).", "r²SCAN+rVV10 single point with band energies (2 atoms, 6×6×6 k-mesh, bands at 35 k-points): 6 s on 4 vCPUs (Intel Xeon).", "Together these used 80 vCPU-seconds."]}}